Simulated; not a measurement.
{"formula": "Ca3In2O6", "space_group": "Pmc2_1", "property": "effective masses", "method": {"name": "r²SCAN without spin–orbit coupling or phonons, as the bare bands' conductivity masses, averaged over each edge's carriers at 300 K", "program": "The DFT code and BoltzTraP2 26.3.1", "known_error": "We have no test on bands as narrow as its holes', whose masses depend strongly on the functional, and whose real carriers often hop as small polarons, while in our tests the electrons' masses of 12 semiconductors were 8% off HSE06's."}, "notes": ["A carrier's mass is the harmonic mean over directions.", "The distance to the next band is the least at one k-point, among the states within 0.1 eV of the edge.", "Values are capped at 50 mₑ. A heavier mass is only rough, and the interpolation's noise can make it far too light.", "Coordinates of k are in the reciprocal axes of the conventional cell.", "The remaining notes are on the crystal's structure and ground state.", "The gap in r²SCAN is typically 20 to 30% too narrow, by our tests."], "structure": {"cell": {"a": 3.22, "b": 10.916, "c": 16.593}, "sites": [["Ca", "2a", 0, 0.1092, 0.0013], ["Ca", "2a", 0, 0.1312, 0.3954], ["Ca", "2a", 0, 0.3714, 0.6928], ["Ca", "2b", 0.5, 0.1533, 0.1881], ["Ca", "2b", 0.5, 0.3405, 0.903], ["Ca", "2b", 0.5, 0.3868, 0.5], ["In", "2a", 0, 0.0972, 0.7735], ["In", "2a", 0, 0.3824, 0.088], ["In", "2a", 0, 0.4002, 0.3122], ["In", "2b", 0.5, 0.1261, 0.5937], ["O", "2a", 0, 0.0018, 0.1404], ["O", "2a", 0, 0.1995, 0.8792], ["O", "2a", 0, 0.2543, 0.5589], ["O", "2a", 0, 0.2952, 0.2063], ["O", "2a", 0, 0.4684, 0.9656], ["O", "2b", 0.5, 0.0396, 0.4799], ["O", "2b", 0.5, 0.033, 0.3018], ["O", "2b", 0.5, 0.2075, 0.7137], ["O", "2b", 0.5, 0.25, 0.0509], ["O", "2b", 0.5, 0.2954, 0.3728], ["O", "2b", 0.5, 0.4691, 0.7919], ["O", "2b", 0.5, 0.4896, 0.6198]], "relaxed_in": "r²SCAN", "starting_structure": "a calculated one from the Materials Project"}, "values": {"electron_mass_mₑ": 0.38, "electron_masses_by_direction_mₑ": {"along a": 0.35, "along c": 0.39, "along b": 0.42}, "electron_density_of_states_mass_mₑ": 0.37, "effective_density_of_conduction_states_at_300_K_per_cm3": 5.8e+18, "conduction_bottom_at": "Γ", "distance_to_the_next_conduction_band_eV": 0.54, "hole_mass_mₑ": 4.1, "hole_masses_by_direction_mₑ": {"along a": 1.4, "along c": "over 50", "along b": "over 50"}, "hole_density_of_states_mass_mₑ": 6.9, "effective_density_of_valence_states_at_300_K_per_cm3": 4.5e+20, "valence_top_at": "zone-boundary point k = (0, 0.5, 0)", "distance_to_the_next_valence_band_eV": 0.0}, "ground_state": {"method": "r²SCAN", "program": "dft", "energy_above_hull_meV_per_atom": 30, "magnetic_order": "none"}, "notes_on_the_results": {"notes": ["The valence band comes within 0.02 eV of its top at Γ too.", "Holes, whose edge lies at the zone-boundary point k = (0, 0.5, 0): 1.39 mₑ along a, 320 along c and 910 along b, with a harmonic mean of 4.15. Their band comes within 0.02 eV of that edge at Γ, where the gap counts as direct. Their density-of-states mass, with all bands and valleys, is 6.89 mₑ. At the edge's own wavevector, the next band lies 0.01 eV lower. Among the states within 0.1 eV of the edge, that vertical distance falls to zero."]}, "run_times": {"this_property": ["r²SCAN single point with band energies, 6 runs (44 atoms, 20 k-points): from 38 s (bands at 28 k-points) to 3.2 min (bands at 320 k-points) on 16 vCPUs (AMD EPYC), summing to 11 min.", "BoltzTraP2, band interpolation and Boltzmann transport (44 atoms, 11 bands, 287 irreducible k-points): 11 s on 4 vCPUs (AMD EPYC).", "Together these used 2.9 vCPU-hours."]}}